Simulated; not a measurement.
{"formula": "RuMo2Te4", "space_group": "P-1", "property": "band gap", "method": {"name": "HSE06, without phonons or spin–orbit coupling, but for the values that name the coupling", "program": "dft", "known_error": "In our tests on 13 compounds of Ru, Rh or Os without moments, to which it gave under 2.3 eV, HSE06's gap was always wider than the measured one, by 0.35 eV on average."}, "notes": ["The change that spin–orbit coupling makes to the gap is from HSE06 made self-consistent with it.", "Coordinates of k are in the reciprocal axes of the conventional cell."], "caution": "Some of these results are doubtful; see the notes after them.", "values": {"band_gap_eV": 0.39, "gap_type": "indirect", "valence_top_at": "Γ", "conduction_bottom_at": "zone-boundary point k = (0.5, 0, −0.5)", "least_direct_gap_eV": 0.44, "least_direct_gap_at": "Γ", "band_gap_with_spin_orbit_eV": 0.2, "least_direct_gap_with_spin_orbit_eV": 0.25}, "structure": {"cell": {"a": 7.039, "b": 7.047, "c": 7.169, "alpha": 92.97, "beta": 94.81, "gamma": 94.56}, "sites": [["Ru", "2i", 0.0475, 0.4089, 0.244], ["Mo", "2i", 0.0838, 0.7528, 0.4513], ["Mo", "2i", 0.2548, 0.4627, 0.5893], ["Te", "2i", 0.1213, 0.2847, 0.8891], ["Te", "2i", 0.2346, 0.1248, 0.3807], ["Te", "2i", 0.2874, 0.799, 0.7931], ["Te", "2i", 0.3765, 0.6261, 0.2684]], "relaxed_in": "r²SCAN+rVV10", "starting_structure": "a guess, made by putting other elements into another crystal's structure, and relaxing or resizing it with learned potentials"}, "ground_state": {"method": "r²SCAN+rVV10", "program": "dft", "energy_above_hull_meV_per_atom": 0, "band_gap_eV": 0.15, "band_gap_with_spin_orbit_eV": 0.0, "magnetic_order": "none"}, "notes_on_the_results": {"notes": ["In so narrow a gap the coupling may have inverted the bands, which this calculation doesn't check.", "The remaining notes are on the crystal's structure and ground state.", "Learned potentials relaxed some other structures of this formula and put them higher, and DFT didn't calculate them, so one may still be lower.", "Spin–orbit coupling takes the ground state's density of states at the Fermi level from 0.00 to 0.02 per eV per atom."]}, "run_times": {"this_property": ["HSE06 single point with band energies, 2 runs (14 atoms, 48 k-points): 43 s (bands at 4 k-points) and 44 s (bands at 7 k-points) on 32 vCPUs (AMD EPYC).", "HSE06 single point with band energies, 4 runs (14 atoms): from 27 s (12 k-points, bands at 7 k-points) to 42 s (3×3×3 k-mesh, bands at 7 k-points) on 16 vCPUs (AMD EPYC), summing to 2.2 min.", "HSE06 single point (14 atoms, 48 k-points): 22 s on 32 vCPUs (AMD EPYC).", "HSE06 single point, 2 runs (14 atoms): 17 s (12 k-points) and 31 s (3×3×3 k-mesh) on 16 vCPUs (AMD EPYC).", "HSE06+SOC single point with band energies, 3 runs (14 atoms, 3×3×3 k-mesh): from 4.8 min (bands at 1 k-point) to 6.3 min (bands at 7 k-points) on 16 vCPUs (AMD EPYC), summing to 16 min.", "Together these used 6.1 vCPU-hours."]}}